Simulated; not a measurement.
{"formula": "Ba3Mn2HfO9", "space_group": "P6_3/mmc", "property": "refractive index and optical absorption", "method": {"name": "r²SCAN+U by independent particles, moved to HSE06's gap, without excitons, local fields, phonons or spin–orbit coupling", "program": "dft", "known_error": "We have no test on magnets, and in our tests on 54 other crystals with direct gaps over 1.2 eV, it missed the refractive index measured below the gap by 3% on average."}, "notes": ["In a magnet one shift for all transitions is crude, and those within an ion's own shell, which colour many such crystals, are missing.", "The onsets share the error of HSE06's gap. In our tests on 44 magnetic insulators of 3d metals, HSE06 missed the measured gap, mostly an edge of absorption, by 0.7 eV on average, and was usually too wide.", "The remaining notes are on the crystal's structure and ground state.", "In our tests on oxides, the gap in r²SCAN with a U missed measured ones by 0.5 eV on average, and was about as often too wide as too narrow.", "r²SCAN+U can choose the wrong magnetic order, or give one to a crystal that really has none."], "structure": {"cell": {"a": 5.73, "c": 14.01}, "sites": [["Ba", "2b", 0, 0, 0.25], ["Ba", "4f", "1/3", "2/3", 0.0947], ["Mn", "4f", "1/3", "2/3", 0.6588], ["Hf", "2a", 0, 0, 0], ["O", "6h", 0.522, 0.044, 0.25], ["O", "12k", 0.172, 0.344, 0.5845]], "relaxed_in": "r²SCAN+U (U = 1.7 eV on Mn)", "starting_structure": "a guess, made by putting other elements into another crystal's structure, and relaxing or resizing it with learned potentials"}, "values": {"refractive_index_at_long_wavelengths": 2.2, "electronic_permittivity": 4.83, "refractive_index_at_589_nm": 2.28, "refractive_index_at_589_nm_by_polarisation": {"across c": 2.25, "along c": 2.33}, "birefringence_at_long_wavelengths": 0.068, "birefringence_at_589_nm": 0.084, "abbe_number": 20, "onset_of_direct_absorption_at_1_per_μm_eV": 4.06, "onset_above_band_gap_eV": 0.13, "onset_of_direct_absorption_at_10_per_μm_eV": 4.18, "direct_absorption_at_589_nm_per_μm": 0, "efficiency_of_an_ideal_solar_cell_0.5_μm_thick_by_direct_absorption_percent": 0.0}, "ground_state": {"method": "r²SCAN+U", "program": "dft", "energy_above_hull_meV_per_atom": 3, "magnetic_order": "antiferromagnetic"}, "notes_on_the_results": {"notes": ["Every transition is moved up by 1.15 eV, which makes the least direct gap 3.93 eV, as in HSE06. That is also its band gap.", "The transition across r²SCAN+U's least direct gap, at Γ, is weak: its Kane energy 2|p|²/m is 0.03 eV, as a mean over polarisations (0.04 across c and 0.00 along c). That is summed over the 2 transitions within about 0.03 eV of the lowest. The first transition at that point whose mean Kane energy is 1 eV or more lies 0.27 eV higher.", "The polarisations' onsets lie close together: their spread, from where one reaches 1 per μm to where all do, is 0.03 eV.", "Up to 11 eV, the mean ε₂, smoothed by 0.1 eV, has 5 peaks, of which the lowest in energy and the most prominent are 4.4 at 4.5 eV, 6.3 at 5.3 eV, 4.9 at 6.8 eV and 6.3 at 8.2 eV."]}, "run_times": {"this_property": ["HSE06 single point with band energies (30 atoms, 32 k-points, bands at 3 k-points, spin-polarised): 2.0 min on 16 vCPUs (AMD EPYC).", "r²SCAN+U single point with independent-particle optics (30 atoms, 147 k-points, 287 bands, k·p interpolation between the k-points, spin-polarised): 2.4 min on 16 vCPUs (AMD EPYC).", "r²SCAN+U single point with independent-particle optics (30 atoms, 147 k-points, 1 k-point for the optics, 107 empty bands, spin-polarised): 81 s on 16 vCPUs (AMD EPYC).", "Together these used 93 vCPU-minutes."]}}